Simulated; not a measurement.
{"formula": "Bi2NbO5F", "space_group": "Pca2_1", "property": "dielectric response", "method": {"name": "r²SCAN perturbation theory, at 0 K", "program": "dft", "known_error": "In our tests of r²SCAN on salts of Pb or Bi, without spin–orbit coupling, the static permittivity was typically 17% from the measured one and up to 68% (12 crystals), and no electronic permittivity under 10 was compared with a measurement."}, "notes": ["r²SCAN can greatly overstate the polar distortion of a salt of Pb or Bi, and the frequencies and the static permittivity may then be well off.", "The indices and the reflectance, at normal incidence, hold well below the gap and above the vibrations, and the polarisability is by Clausius and Mossotti's relation. A single permittivity is a mean over directions, and the single index and the reflectance follow from the mean electronic permittivity. The principal indices are listed lowest first, and the birefringence is their spread.", "Tensors have x along a and y in the plane of a and b, and a Born tensor is that of the atom at its site's listed position, with a row for each direction of the field. An element's sites are numbered in the structure's order.", "The listed frequencies are harmonic, at Γ and transverse, with each degenerate set given once. Stability away from Γ wasn't calculated.", "The static permittivity is for a cell that keeps its shape, so it leaves out any part from a piezoelectric strain.", "The remaining notes are on the crystal's structure and ground state.", "With spin–orbit coupling a gap in r²SCAN is usually too narrow, so it needn't be nearer the real one than the gap without."], "caution": "Some of these results are doubtful; see the notes after them.", "values": {"static_permittivity": 92.7, "electronic_permittivity": 5.53, "ionic_permittivity": 87.2, "refractive_index": 2.35, "principal_refractive_indices": [2.225, 2.4, 2.427], "birefringence": 0.201, "reflectance_below_the_gap": 0.163, "electronic_polarisability_Å3_per_formula_unit": 17.6, "static_permittivity_tensor": [[118, 0, 0], [0, 44.1, 0], [0, 0, 116]], "electronic_permittivity_tensor": [[5.89, 0, 0], [0, 4.95, 0], [0, 0, 5.76]], "born_charges_e": [{"site": "Bi1", "mean": 4.64, "tensor": [[4.92, -0.09, 0.11], [0.08, 4.32, -0.18], [0.1, -0.06, 4.68]]}, {"site": "Bi2", "mean": 4.47, "tensor": [[4.85, 0.62, 0.15], [0.89, 3.78, -0.29], [0.23, -0.01, 4.78]]}, {"site": "Nb", "mean": 7.57, "tensor": [[8.55, 0.05, 0.6], [0.35, 6.14, -0.4], [-0.4, -0.31, 8.01]]}, {"site": "O1", "mean": -2.79, "tensor": [[-2.3, 1.16, 0.09], [0.98, -3.98, 0.55], [0.28, 0.39, -2.11]]}, {"site": "O2", "mean": -3.23, "tensor": [[-3.83, 0.47, -1.99], [0.62, -2.15, -0.02], [-2.0, -0.1, -3.72]]}, {"site": "O3", "mean": -3.27, "tensor": [[-4.39, 0.01, 2.63], [0.04, -1.34, -0.1], [2.67, 0, -4.08]]}, {"site": "O4", "mean": -2.73, "tensor": [[-2.96, -0.34, 0.23], [-0.12, -2.26, 0.17], [-0.21, 0.17, -2.96]]}, {"site": "O5", "mean": -2.7, "tensor": [[-3.0, 0.09, -0.08], [0.02, -2.18, -0.01], [-0.14, -0.01, -2.93]]}, {"site": "F", "mean": -1.94, "tensor": [[-1.85, 0.35, 0.07], [0.45, -2.31, 0.08], [0, 0, -1.67]]}], "infrared_active_frequencies_cm-1": [24, 35, 39, 48, 50, 62, 67, 70, 72, 77, 82, 88, 90, 96, 101, 105, 107, 127, 132, 140, 148, 149, 160, 160, 162, 164, 167, 170, 179, 193, 198, 200, 202, 212, 225, 228, 229, 240, 242, 242, 255, 265, 281, 293, 312, 325, 326, 334, 334, 340, 341, 343, 344, 351, 354, 374, 382, 394, 399, 426, 430, 432, 446, 463, 479, 512, 533, 535, 538, 548, 557, 572, 595, 596, 648, 752, 806, 899], "permittivity_that_each_adds": [0.05, 1.42, 0.08, 18.7, 0.5, 4.95, 0.0, 12.3, 0.0, 0.0, 4.94, 0.0, 2.34, 0.47, 0.22, 0.1, 0.53, 16.9, 11.1, 0.01, 2.28, 0.01, 0.09, 0.14, 0.22, 0.05, 0.01, 0.3, 0.54, 0.49, 1.0, 0.04, 0.07, 0.53, 0.28, 1.4, 0.54, 0.0, 0.0, 0.06, 0.1, 0.07, 0.0, 0.03, 0.24, 1.13, 0.04, 0.15, 0.01, 0.17, 0.06, 0.06, 0.1, 0.36, 0.08, 0.01, 0.05, 0.01, 0.07, 0.01, 0.0, 0.02, 0.16, 0.0, 0.01, 0.14, 0.14, 0.49, 0.56, 0.03, 0.05, 0.0, 0.0, 0.05, 0.03, 0.16, 0.0, 0.0], "other_optical_frequencies_cm-1": [19, 62, 70, 74, 77, 99, 99, 106, 138, 186, 202, 221, 236, 267, 325, 330, 335, 350, 380, 426, 473, 479, 535, 550, 558, 644, 899], "highest_polar_longitudinal_frequency_cm-1": 900}, "structure": {"cell": {"a": 5.422, "b": 16.678, "c": 5.421}, "sites": [["Bi", "4a", 0.0035, 0.0757, 0], ["Bi", "4a", 0.0241, 0.5769, 0.463], ["Nb", "4a", 0.0099, 0.7495, 0.0049], ["O", "4a", 0.0726, 0.6399, 0.0295], ["O", "4a", 0.2129, 0.7818, 0.3066], ["O", "4a", 0.219, 0.2495, 0.2388], ["O", "4a", 0.2397, 0.5005, 0.733], ["O", "4a", 0.2486, 0.9963, 0.7582], ["F", "4a", 0.0476, 0.1205, 0.5166]], "relaxed_in": "r²SCAN", "starting_structure": "a calculated one from the Alexandria database"}, "ground_state": {"method": "r²SCAN", "program": "dft", "energy_above_hull_meV_per_atom": 0, "magnetic_order": "none"}, "notes_on_the_results": {"notes": ["Of the 87.2 that the ions add to the mean permittivity, 18.7 comes from the vibration at 48 cm⁻¹ (kinetic energy 37% Nb, 29% Bi and 24% O), 16.9 from that at 127 cm⁻¹ (46% O, 32% Nb and 15% F) and 12.3 from that at 70 cm⁻¹ (36% O, 27% Bi, 24% Nb and 13% F). The lowest vibration that adds 0.1 or more is at 35 cm⁻¹ (94% Bi), and adds 1.42. The polar vibrations' mean frequency, weighted by what each adds and taken over inverse squares, is 72 cm⁻¹.", "The lowest optical vibration's kinetic energy is 51% Bi, 32% O and 15% F, and the highest one's 99% O.", "The lowest frequency is too near zero to tell whether the crystal would distort, since for such a vibration a real one under 20 cm⁻¹ can't be told from an imaginary one.", "The remaining notes are on the crystal's structure and ground state.", "The ground state's band edges weren't searched for again with spin–orbit coupling, so its gap with that may be too wide.", "Without spin–orbit coupling, a wide gap in r²SCAN of an oxide of Bi is typically within about 10% of the measured edge of absorption."]}, "run_times": {"this_property": ["r²SCAN DFPT Γ-point phonons, permittivity and Born charges with their ground state (36 atoms, 32 k-points, further k-points of its own for the field's response): 10 min on 16 vCPUs (Intel Xeon).", "r²SCAN DFPT Γ-point phonons with their ground state (36 atoms, 120 k-points): 8.3 min on 16 vCPUs (AMD EPYC).", "Together these used 5.0 vCPU-hours."]}}